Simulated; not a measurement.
{"formula": "YZr2N3", "space_group": "I4/mmm", "property": "surface energy and work function", "of": {"face": "(1 0 1)", "termination": "half a plane of Y, with N at 0.55 Å beneath it as cut"}, "method": {"name": "r²SCAN on a slab", "program": "dft", "known_error": "In our r²SCAN tests, work functions were 0.2 eV too low on average and up to 0.7 (37 faces of 16 crystals), and five elements' mean surface energies within 21% of measurement; compounds' are untested."}, "notes": ["Those differ slightly, which adds to the error of any difference between the runs, and can by itself fail a check.", "The surface stress is rough: in our test on one face of a metal, it went from 0.8 to 1.9 N/m with the mesh and the thickness.", "The cut leaves half of one plane on each side, and a face that ends in a whole plane can have very different values.", "The slab is bare and stoichiometric. A learned potential (PET-OMat) chose its cut and starting positions, from which r²SCAN relaxed it. A reconstruction may have been missed, and no other thickness was tried."], "values": {"surface_energy_J_per_m2": 2.3, "work_function_eV": 2.8, "tensile_surface_stress_averaged_over_directions_N_per_m": 0.8, "outer_atoms_move_out_from_slab_middle_A": {"Y": -0.03}}, "structure": {"cell": {"a": 3.313, "c": 13.997}, "sites": [["Y", "2a", 0, 0, 0], ["Zr", "4e", 0, 0, 0.332], ["N", "2b", 0, 0, 0.5], ["N", "4e", 0, 0, 0.1712]], "relaxed_in": "r²SCAN", "starting_structure": "a calculated one from the Alexandria database", "slab": {"atoms": 60, "thickness_A": 16.1, "surface_cell": {"a": 6.63, "b": 7.38, "gamma": 103.0}}}, "ground_state": {"method": "r²SCAN", "program": "dft", "energy_above_hull_meV_per_atom": 46, "magnetic_order": "none"}, "notes_on_the_results": {"notes": ["The cut breaks 16.8 Y–Zr (3.32 Å), 16.8 Zr–N (2.34 Å), 16.8 Zr–Zr (3.28 to 3.31 Å), 12.6 Y–N (2.34 to 2.40 Å) and 8.4 Y–Y (3.31 Å) bonds per nm², for the two new faces together.", "Another cut of this face gives 2.49 J/m², as the mean of its two sides.", "Another cut of this face gives 2.35 J/m²."]}, "run_times": {"this_property": ["The learned potential PET-OMat, first guess at the structure, which DFT may not use (6 atoms): 9 s on 4 vCPUs (AMD EPYC).", "The learned potential PET-OMat, screening and relaxations of candidate slabs, 3 runs (at most 112 atoms): from 24 s (1 face) to 1.7 min (13 faces) on 16 vCPUs, summing to 2.9 min.", "r²SCAN relaxation in a fixed cell (12 atoms, 121 k-points, cell with vacuum, 6 steps): 32 s on 16 vCPUs (AMD EPYC).", "r²SCAN single point (12 atoms, 289 k-points, cell with vacuum): 40 s on 4 vCPUs (Intel Xeon 6975P-C).", "r²SCAN single point, 2 runs (6 atoms): 17 s (2,890 k-points) and 28 s (4,032 k-points) on 4 vCPUs (AMD EPYC).", "r²SCAN relaxation in a fixed cell, 4 runs (cell with vacuum): from 31 s (30 atoms, 64 k-points, 7 steps) to 96 s (60 atoms, 30 k-points, 6 steps) on 16 vCPUs (AMD EPYC), summing to 4.5 min.", "r²SCAN single point, 6 runs: from 19 s (12 atoms, 1,428 k-points) to 99 s (60 atoms, 72 k-points, cell with vacuum) on 16 vCPUs, summing to 5.3 min.", "r²SCAN single point (6 atoms, 2,856 k-points): 85 s on 4 vCPUs (Intel Xeon).", "Together these used 3.7 vCPU-hours.", "These runs were for 5 cuts of its faces together."]}}